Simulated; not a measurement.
{"formula": "Sr2AgAu3In4", "space_group": "P-4m2", "property": "Bader charges", "method": {"name": "r²SCAN, with Bader's analysis of the density", "program": "our DFT code", "known_error": "In our tests on over 100 crystals, our DFT code's and VASP's mean charges of an element differed by 0.01 e in the median, and by about 0.3 e at most, in perchlorates, where our DFT code's match a calculation with all the electrons."}, "notes": ["Sites are numbered by element in the order of the structure's list, and are given only where an element's atoms differ by 0.05 e or more.", "A Bader charge is not an oxidation state: in a salt it's usually smaller, and in an alloy it also counts how the atoms share the space.", "Our own script averages the atoms' charges, and gives any maximum of the density on a bond between two like atoms of a non-metal or metalloid to those atoms.", "Electrons between the atoms, as in an electride, count as an atom's unless the density has a maximum there.", "The values leave out spin–orbit coupling."], "structure": {"cell": {"a": 4.656, "c": 11.516}, "sites": [["Sr", "2g", 0, 0.5, 0.2476], ["Ag", "1a", 0, 0, 0], ["Au", "1b", 0.5, 0.5, 0], ["Au", "2g", 0, 0.5, 0.6364], ["In", "1c", 0.5, 0.5, 0.5], ["In", "1d", 0, 0, 0.5], ["In", "2g", 0, 0.5, 0.8717]], "relaxed_in": "r²SCAN", "starting_structure": "a calculated one from the Alexandria database"}, "values": {"mean_charges_e": {"Sr": 1.45, "Ag": -0.47, "Au": -1.18, "In": 0.28}, "charges_of_unlike_sites_e": {"Au1": -1.0, "Au2": -1.27, "In1": 0.33, "In2": 0.34, "In3": 0.23}, "mean_basin_volumes_Å3": {"Sr": 20.6, "Ag": 24.3, "Au": 30.3, "In": 23.3}}, "ground_state": {"method": "r²SCAN", "program": "our DFT code", "energy_above_hull_meV_per_atom": 26, "magnetic_order": "none"}, "run_times": {"this_property": ["Our DFT code, r²SCAN single point with Bader charges (10 atoms, 384 k-points): 40 s on 4 vCPUs (AMD EPYC)."]}}